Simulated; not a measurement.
{"guest": "As", "face": "MnP-type RhSi(011)", "about": "As in place of Rh, from the face inwards. That bears on whether it gathers at the face of a growing film of RhSi, or is buried in it. The face was cut from the crystal with a = 5.57, b = 3.11, c = 6.39 Å, with Si outermost.", "method": "Plane-wave PAW DFT in VASP 6.6.1, with its usual datasets at 450 eV. rev-vdW-DF2 made the structures, from the proposals of the learned potential PET-MAD. RPBE, BEEF-vdW and r²SCAN+rVV10 are single points on those, with all lengths scaled to each one's own lattice. The face is an ideal one, in a small cell with no other defect, and energies are electronic unless they say otherwise. The slab is Rh32Si32, 9.8 Å thick with its lowest 20 atoms held, in a cell of 0.79 nm² by 23.6 Å. Its k-mesh is 3×3 for structures and 4×4 shifted for energies, which are extrapolated from a Gaussian smearing of 0.2 eV, and have a dipole correction. The slab's runs have no spin, and each state was tested for a magnet from one start in rev-vdW-DF2. Against rev-vdW-DF2's, lengths are +0.8% in RPBE, +0.5% in BEEF-vdW, -0.5% in r²SCAN+rVV10. The guest is counted from AsH3 less 3/2 H2, in the gas, and the atom that it replaces from solid Rh, which needn't be in equilibrium with this compound.", "search": "One Rh atom was replaced in each of 3 of its planes. At each site, PET-MAD relaxed 32 starts up to 1.5 Å off the site, and DFT the lowest one or two that stayed within 2.4 Å of it and left the other atoms on theirs. Any structure in which whole planes of the film had slid was set aside, even if lower, since these values are for the unfaulted film. The guest may be lower between the atoms, on top of the face, or where a neighbour has filled the site, none of which is sought here, and nor is any barrier.", "known_errors": ["Our check against measurements, mostly quoted ones, had only lone atoms in pure metals, with no halogen and only two on a lattice site. It added the interstitials' zero-point energies. For the deepest H's energy against the enthalpy of solution in the bulk, in 14 cases (H), rev-vdW-DF2 was off by a mean 0.11 eV (24% of their mean size), and by 21% in the changes between them, which met our mark. The first figure is 42% in RPBE, 52% in BEEF-vdW and 23% in r²SCAN+rVV10. For the face's state against the deepest, beside the enthalpy of segregation, in 15 cases (C, S, Si and H), rev-vdW-DF2 was off by a mean 0.29 eV (23% of their mean size), and by 56% in the changes between them, which missed our mark. The first figure is 25% in RPBE, 25% in BEEF-vdW and 30% in r²SCAN+rVV10. Those on a lattice site were off by 0.70 eV (50%) and 0.75 eV (79%), against measurements that we had marked beforehand as weak.", "In random samples, the differences between a case's states and tops moved by a mean 0.01 eV (1% of their mean size) and at most 0.10 eV, in 174 cases, with two more k-points each way in rev-vdW-DF2. Lone atoms' formation energies then moved by a mean 0.01 eV (1% of their mean size) and at most 0.14 eV, in 171 cases. The Bader charges' grid wasn't tested.", "Our DFT code, a second code with its own datasets, differed on the energies between states and tops by a mean 0.02 eV (1% of their mean size) and at most 0.14 eV, in 122 cases, and in r²SCAN+rVV10 by a mean 0.02 eV (1% of their mean size) and at most 0.15 eV, in 122 cases. It didn't repeat the formation energies.", "On lattice sites, a larger slab moved those differences in rev-vdW-DF2 by a mean 0.11 eV (13% of their mean size) and at most 0.53 eV, in 18 cases, and the formation energies by a mean 0.09 eV (5% of their mean size) and at most 0.59 eV, in 20 cases.", "Between the atoms, a larger slab moved those differences in rev-vdW-DF2 by a mean 0.08 eV (4% of their mean size) and at most 0.37 eV, in 9 cases, and the formation energies by a mean 0.05 eV (4% of their mean size) and at most 0.20 eV, in 9 cases.", "With three times the starts, on the same potential, 1 of 119 states and 1 of 15 tops were new or over 0.05 eV lower."], "sites": [{"site_under_the_outermost_atoms_Å": 0.5, "the_guest_lies": "beside or over the vacancy, rather than in it", "formation_energy_eV": {"rev-vdW-DF2": 0.71, "RPBE": 1.3, "BEEF-vdW": 1.0, "r²SCAN+rVV10": 1.1, "range": "0.59 eV, 57% of their mean size", "signs": "agree"}, "energy_over_that_at_3.3_Å_eV": {"rev-vdW-DF2": -1.39, "RPBE": -1.36, "BEEF-vdW": -1.43, "r²SCAN+rVV10": -1.6, "range": "0.24 eV, 17% of their mean size", "signs": "agree"}, "in_rev-vdW-DF2": {"move_off_the_site_Å": 1.63, "height_over_the_clean_face's_outermost_atoms_Å": 0.87, "nearest_neighbours_Å": {"Si": [2.43, 2.51, 2.94], "Rh": [2.51]}, "bader_charge_e": -0.34, "largest_move_of_a_film_atom_Å": 0.91, "it_and_its_neighbours_Å": "As 0.00 0.00 0.87; Si 0.15 -2.26 -0.02; Si -2.23 -0.45 -0.17; Rh 1.33 1.57 -0.57; Si 1.75 -0.63 -1.40"}}, {"site_under_the_outermost_atoms_Å": 0.8, "the_guest_lies": "beside or over the vacancy, rather than in it", "formation_energy_eV": {"rev-vdW-DF2": 0.9, "RPBE": 1.5, "BEEF-vdW": 1.18, "r²SCAN+rVV10": 1.27, "range": "0.60 eV, 49% of their mean size", "signs": "agree"}, "energy_over_that_at_3.3_Å_eV": {"rev-vdW-DF2": -1.21, "RPBE": -1.16, "BEEF-vdW": -1.25, "r²SCAN+rVV10": -1.43, "range": "0.27 eV, 21% of their mean size", "signs": "agree"}, "in_rev-vdW-DF2": {"move_off_the_site_Å": 1.58, "height_over_the_clean_face's_outermost_atoms_Å": 0.75, "nearest_neighbours_Å": {"Si": [2.37, 2.69], "Rh": [2.77, 2.88]}, "bader_charge_e": -0.23, "largest_move_of_a_film_atom_Å": 0.52, "it_and_its_neighbours_Å": "As 0.00 0.00 0.75; Si -2.32 0.33 0.38; Si 0.38 -2.54 -0.05; Rh 1.36 2.08 -0.46; Rh -1.80 -1.88 -0.49"}}, {"site_under_the_outermost_atoms_Å": 3.3, "the_guest_lies": "in the site", "formation_energy_eV": {"rev-vdW-DF2": 2.11, "RPBE": 2.66, "BEEF-vdW": 2.43, "r²SCAN+rVV10": 2.7, "range": "0.59 eV, 24% of their mean size", "signs": "agree"}, "in_rev-vdW-DF2": {"move_off_the_site_Å": 0.34, "height_over_the_clean_face's_outermost_atoms_Å": -3.13, "nearest_neighbours_Å": {"Si": [2.5, 2.63, 2.65, 2.69, 2.74, 2.78], "Rh": [2.59, 2.66, 2.72]}, "bader_charge_e": -0.17, "largest_move_of_a_film_atom_Å": 0.53, "it_and_its_neighbours_Å": "As 0.00 0.00 -3.13; Si -2.17 -0.40 -4.30; Rh -0.97 -2.39 -3.34; Si -0.75 -1.38 -1.02; Si 1.37 0.71 -5.28; Rh -0.72 1.02 -0.78; Si 0.37 2.56 -2.38; Rh -1.94 1.89 -3.32; Si 2.62 -0.28 -2.39; Si 1.29 -2.19 -4.26"}}], "doubts": ["Some of these results are doubtful; see the notes after them."], "notes_on_the_results": {"doubts": ["The state at 0.5 Å isn't the lowest that was found. A structure with the guest over 2.4 Å from the site lies 0.11 eV lower, in rev-vdW-DF2 on the structures' mesh, and such structures weren't sought for themselves.", "The state at 0.8 Å isn't the lowest that was found. A structure with the guest over 2.4 Å from the site lies 0.24 eV lower, in rev-vdW-DF2 on the structures' mesh, and such structures weren't sought for themselves.", "The state at 3.3 Å has a whole plane of the film shifted sideways by 0.4 Å, so its energy may depend on the slab's size."]}, "run_times": ["rev-vdW-DF2 single points on a crystal at several volumes in VASP, 2 runs (1 to 8 atoms): 361 to 872 s each on 16 vCPUs (AMD EPYC).", "RPBE single points on a crystal at several volumes in VASP, 2 runs (1 to 8 atoms): 28 to 295 s each on 16 vCPUs (AMD EPYC, Intel Xeon).", "BEEF-vdW single points on a crystal at several volumes in VASP, 2 runs (1 to 8 atoms): 242 to 846 s each on 16 vCPUs (AMD EPYC, Intel Xeon).", "r²SCAN+rVV10 single points on a crystal at several volumes in VASP, 2 runs (1 to 8 atoms): 82 to 819 s each on 16 vCPUs (AMD EPYC).", "a search with the learned potential PET-MAD, 4 runs (64 atoms): 43 to 161 s each on 16 vCPUs (AMD EPYC).", "rev-vdW-DF2 relaxation of a slab in VASP, with the learned potential PET-MAD choosing the steps, 10 runs (64 atoms): 702 to 1,808 s each on 16 vCPUs (AMD EPYC, Intel Xeon).", "rev-vdW-DF2 single point on a slab in VASP, with Bader's charges by critic2, 5 runs (64 atoms): 613 to 755 s each on 16 vCPUs (AMD EPYC, Intel Xeon).", "RPBE, BEEF-vdW and r²SCAN+rVV10 single points on a slab in VASP, 4 runs (64 atoms): 2,163 to 4,563 s each on 16 vCPUs (AMD EPYC, Intel Xeon).", "rev-vdW-DF2 test for spin in VASP, 4 runs (64 atoms): 1,384 to 2,752 s each on 16 vCPUs (AMD EPYC, Intel Xeon).", "rev-vdW-DF2 relaxation of a molecule, and its single points in four functionals, in VASP, 2 runs (2 to 4 atoms): 132 to 254 s each on 16 vCPUs (AMD EPYC)."]}